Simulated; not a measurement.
{"formula": "K2HfOsO6", "space_group": "Fm-3m", "property": "relaxed structure and formation energy", "method": {"name": "r²SCAN", "program": "dft", "known_error": "On oxides and halides in our tests, it missed measured formation enthalpies by 0.07 eV per atom and volumes by 1% on average. Its competing phases and elements may have used any of our builds. Put on one zero, their energies agreed within 0.13 meV per atom in nine of ten, but about one magnetic run in fifty ended in another state."}, "notes": ["A learned potential took the relaxation's first steps, and DFT finished it. No distortion of lower symmetry was looked for, except any that an order of spins or orbitals brings, so the crystal may be unstable against one.", "The values with spin–orbit coupling rest on a further run, with no atom moved and the spins started along c. All the others leave it out.", "The hull is built from a list of measured and predicted phases of these elements, in the same method. Most of those were relaxed by a learned potential and then loosely by DFT, which in a few left the potential's cell as it was.", "In our tests the cohesive energies of 22 transition metals missed by 0.4 eV per atom on average, and a compound carries its elements' errors in proportion.", "The states at the Fermi level are averaged over about 0.1 eV.", "The formation energy is relative to bcc K, hcp Hf, hcp Os and O₂ molecules.", "Our list of phases has no other structure of this formula, so none was compared.", "Without a U, r²SCAN can turn an insulating oxide or halide with moments into a metal.", "The magnetic orders were compared without spin–orbit coupling, which is strong on Os, and can change which is lowest.", "r²SCAN can give a metal moments that are too large, or that the real one lacks, and can choose the wrong order."], "values": {"formation_energy_eV_per_atom": -2.245, "energy_above_hull_meV_per_atom": 0, "cohesive_energy_eV_per_atom": 5.57, "band_gap_eV": 0.0, "states_at_fermi_level_per_eV_per_atom": 0.33, "unenhanced_sommerfeld_coefficient_mJ_per_K2_per_mol_of_atoms": 0.78, "density_g_per_cm3": 7.09, "volume_Å3_per_atom": 12.71, "magnetic_order": "antiferromagnetic", "kind_of_order_is_decided_in_this_method": true, "net_moment_μB_per_formula_unit": 0.0, "formation_energy_with_spin_orbit_eV_per_atom": -2.249, "band_gap_with_spin_orbit_eV": 0.0, "states_at_fermi_level_with_spin_orbit_per_eV_per_atom": 0.32, "dimensions_of_bonding": 3, "is_polar": false, "nearest_neighbours_Å": {"Os–O": 1.92, "Hf–O": 2.08, "K–O": 2.82}, "neighbours": {"K": "12 O at 2.82 Å [KO₁₂ cuboctahedron]", "Hf": "6 O at 2.08 Å [HfO₆ octahedron]", "Os": "6 O at 1.92 Å [OsO₆ octahedron]", "O": "1 Os at 1.92 Å, 1 Hf at 2.08 Å (Os–O–Hf 180°) and 4 K at 2.82 Å"}, "shortest_distances_of_other_pairs_Å": {"K–Hf": 3.46, "K–Os": 3.46, "K–K": 3.99, "Hf–Os": 3.99}, "lowest_mixture_of_other_formulas": [{"formula": "K2OsO4", "space_group": "Amm2", "share_of_atoms": 0.7, "formation_energy_eV_per_atom": -1.574, "structure_is_from": "our own calculations"}, {"formula": "HfO2", "space_group": "P2_1/c", "share_of_atoms": 0.3, "formation_energy_eV_per_atom": -3.802, "structure_is_from": "the Materials Project"}], "energy_above_that_mixture_meV_per_atom": -2}, "structure": {"cell": {"a": 7.982}, "sites": [["K", "8c", 0.25, 0.25, 0.25], ["Hf", "4a", 0, 0, 0], ["Os", "4b", 0.5, 0.5, 0.5], ["O", "24e", 0.2601, 0, 0]], "relaxed_in": "r²SCAN", "before_relaxation": {"source": "a calculated one from the Open Quantum Materials Database", "space_group": "Fm-3m", "cell": {"a": 7.984}, "sites": [["K", "8c", 0.25, 0.25, 0.25], ["Hf", "4a", 0, 0, 0], ["Os", "4b", 0.5, 0.5, 0.5], ["O", "24e", 0.259, 0, 0]]}}, "notes_on_the_results": {"notes": ["Through its 6 O, Hf shares corners with 6 Os. Through its 6 O, Os shares corners with 6 Hf. That count leaves out K.", "The relaxed crystal is itself among the listed phases, one from OQMD."]}, "run_times": {"relaxation_and_ground_state": ["The learned potential PET-MAD, first guess at the structure, which DFT may not use (10 atoms): 14 s on 4 vCPUs (AMD EPYC).", "r²SCAN single point, 18 runs: from 6 s (10 atoms, 6×6×6 k-mesh, light settings) to 51 s (20 atoms, 108 k-points, spin-polarised, light settings) on 4 vCPUs (Intel Xeon), summing to 5.4 min.", "r²SCAN single point, 3 runs (20 atoms, spin-polarised): from 19 s (108 k-points, light settings) to 27 s (392 k-points) on 16 vCPUs (Intel Xeon), summing to 69 s.", "r²SCAN relaxation, 2 runs (spin-polarised, 5 steps): 9 s (10 atoms, 7×7×7 k-mesh) and 75 s (20 atoms, 392 k-points) on 16 vCPUs (Intel Xeon).", "r²SCAN single point with band energies (20 atoms, 392 k-points, bands at 98 k-points, spin-polarised): 98 s on 16 vCPUs (Intel Xeon).", "r²SCAN single point with density of states (20 atoms, 108 k-points, 864-point k-mesh for the density of states, spin-polarised): 29 s on 16 vCPUs (Intel Xeon).", "r²SCAN+SOC single point with density of states (20 atoms, 108 k-points, 864-point k-mesh for the density of states): 7.8 min on 16 vCPUs (Intel Xeon).", "Together these used 3.7 vCPU-hours."]}}